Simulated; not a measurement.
{"formula": "RuCuZn6", "space_group": "Cmmm", "property": "optical response and colour of a metal", "method": {"name": "r²SCAN", "program": "dft", "known_error": "In our tests on 21 metals, its reflectance near 633 nm missed the measured one by 4 percentage points in the median, but by 19 to 28 in copper, TiN and AuAl₂, and in an earlier test by 38 in VN."}, "notes": ["The spectrum is that of independent particles, without local fields or spin–orbit coupling. The free electrons' damping isn't calculated, but taken as 0.1 eV. The transitions between bands are smeared by 0.1 eV, and their lifetimes, which would smooth peaks and dips, are left out.", "A reflectance is a flat surface's at normal incidence, and the colour is that of its mirror reflection in daylight. They and ε are means over polarisations. The film is free-standing and has that mean ε, and the sunlight is AM1.5G. The sphere is far smaller than the wavelength, and a value for a range is a mean over photon energy. The dip is the lowest clear local minimum from 390 to 750 nm, and its place is only rough.", "The lowest plasmon is taken as the first energy at which ε₁ rises through zero with an ε₂ under 2, or under 5 if that zero is sharp. The strongest peak of energy loss can lie far higher. Over 8 eV ε₁ often grazes zero, so the plasmon can be many eV wide, and another zero could have counted. Its energy hasn't been tested against measurement."], "values": {"unscreened_plasma_energy_of_free_electrons_eV": 4.66, "least_unscreened_plasma_energy_over_polarisations_eV": 3.99, "polarisation_of_plasmon_and_onset": "along c", "lowest_plasmon_eV": 14.34, "interband_onset_eV": null, "reflectance_percent": {"450 nm": 50, "550 nm": 48, "633 nm": 54, "650 nm": 54}, "permittivity_at_633_nm": {"ε1": 0.98, "ε2": 17}, "dip_in_reflectance": {"wavelength_nm": 520, "reflectance_percent": 47}, "interband_ε2": {"0.5 eV": 64, "0.75 eV": 51, "1 eV": 38, "1.25 eV": 25, "1.5 eV": 21, "2 eV": 16, "3 eV": 20, "5 eV": 10}, "colour_CIELAB": {"L*": 76, "a*": 5, "b*": -1, "C*": 5}, "sunlight_absorbed_by_an_opaque_piece_percent": 41, "daylight_through_a_10_nm_film_percent": 26, "width_of_hyperbolic_range_eV": 0.0, "absorption_of_a_small_sphere_in_water_um2_per_um3": {"400 to 700 nm": 13, "700 to 1350 nm": 5.2}, "mean_interband_ε2_from_800_to_2500_nm": 38}, "structure": {"cell": {"a": 6.493, "b": 8.201, "c": 4.028}, "sites": [["Ru", "2a", 0, 0, 0], ["Cu", "2b", 0.5, 0, 0], ["Zn", "4e", 0.25, 0.25, 0], ["Zn", "4h", 0.2793, 0, 0.5], ["Zn", "4j", 0, 0.2194, 0.5]], "relaxed_in": "r²SCAN", "starting_structure": "a calculated one from the Alexandria database"}, "ground_state": {"method": "r²SCAN", "program": "dft", "energy_above_hull_meV_per_atom": 67, "magnetic_order": "none"}, "notes_on_the_results": {"notes": ["The free electrons' plasma energy is 4.66 eV (4.0 along a, 4.8 along b and 5.1 along c). The plasmon is given for light polarised along c, where the crystal conducts best. That polarisation's ε₁ first rises through zero at 2.23 eV, but with an ε₂ of 8.7 that is too damped to count as a plasmon. The lowest zero that is sharp, or has little loss, is the plasmon at 14.34 eV.", "Up to 8 eV, the mean ε₂ of the transitions between bands has a local peak of 20 at 3.0 eV. For light polarised along c, the ε₂ of the transitions between bands is already over 1 at 0.3 eV, the lowest energy that is looked at, so no onset is given. A clear window, in which it stays under 1 just above the plasmon, is looked for only where the plasmon lies under 5 eV.", "At 633 nm, by axis, ε is 12 + 16i along a, −2.5 + 24i along b and −6.3 + 11i along c. Depending on the polarisation, it reflects 44% along a, 58% along b and 59% along c, a contrast of 14 points by the unrounded values.", "The absorption of a small sphere of it in water has no strong, clear peak between 0.5 and 5 eV, but rises to 49 μm² per μm³ by 5 eV. The sphere's plasmon needs ε₁ near −3.5 and a small ε₂.", "From 1.27 eV to 3.04 eV, ε₁ is negative for one polarisation and positive for another, and that is the widest of several such stretches. But to count as hyperbolic it has to be larger in size than ε₂ in both, and no such range is 0.05 eV wide. Within that stretch it comes nearest at 1.89 eV, where ε is 9.9 + 15i along a, −2.1 + 25i along b and −7.4 + 12i along c."]}, "run_times": {"this_property": ["r²SCAN single point with independent-particle optics (8 atoms, 588 k-points, 294-point k-mesh for the optics, 95 bands, k·p interpolation between the k-points): 82 s on 4 vCPUs (AMD EPYC)."]}}